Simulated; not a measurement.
{"formula": "ScWC2", "space_group": "P6_3/mmc", "property": "optical response and colour of a metal", "method": {"name": "r²SCAN", "program": "dft", "known_error": "In our tests on 21 metals, its reflectance near 633 nm missed the measured one by 4 percentage points in the median, but by 19 to 28 in copper, TiN and AuAl₂, and in an earlier test by 38 in VN."}, "notes": ["The spectrum is that of independent particles, without local fields or spin–orbit coupling. The free electrons' damping isn't calculated, but taken as 0.1 eV. The transitions between bands are smeared by 0.1 eV, and their lifetimes, which would smooth peaks and dips, are left out.", "A reflectance is a flat surface's at normal incidence, and the colour is that of its mirror reflection in daylight. They and ε are means over polarisations. The film is free-standing and has that mean ε, and the sunlight is AM1.5G. The sphere is far smaller than the wavelength, and a value for a range is a mean over photon energy. The dip is the lowest clear local minimum from 390 to 750 nm, and its place is only rough.", "The lowest plasmon is taken as the first energy at which ε₁ rises through zero with an ε₂ under 2, or under 5 if that zero is sharp. The strongest peak of energy loss can lie far higher. Over 8 eV ε₁ often grazes zero, so the plasmon can be many eV wide, and another zero could have counted. Its energy hasn't been tested against measurement."], "caution": "The crystal's structure or ground state is in some doubt; see the notes after the results.", "structure": {"cell": {"a": 3.106, "c": 10.598}, "sites": [["Sc", "2a", 0, 0, 0], ["W", "2c", "1/3", "2/3", 0.25], ["C", "4f", "1/3", "2/3", 0.6335]], "relaxed_in": "r²SCAN", "starting_structure": "a guess, made by putting other elements into another crystal's structure, and relaxing or resizing it with learned potentials"}, "values": {"unscreened_plasma_energy_of_free_electrons_eV": 4.26, "least_unscreened_plasma_energy_over_polarisations_eV": 3.45, "polarisation_of_plasmon_and_onset": "across c", "lowest_plasmon_eV": 17.12, "interband_onset_eV": null, "reflectance_percent": {"450 nm": 45, "550 nm": 33, "633 nm": 39, "650 nm": 40}, "permittivity_at_633_nm": {"ε1": 7.7, "ε2": 11}, "dip_in_reflectance": {"wavelength_nm": 530, "reflectance_percent": 33}, "interband_ε2": {"0.5 eV": 14, "0.75 eV": 10, "1 eV": 13, "1.25 eV": 13, "1.5 eV": 13, "2 eV": 11, "3 eV": 19, "5 eV": 10}, "colour_CIELAB": {"L*": 66, "a*": 10, "b*": -11, "C*": 15}, "sunlight_absorbed_by_an_opaque_piece_percent": 55, "daylight_through_a_10_nm_film_percent": 41, "width_of_hyperbolic_range_eV": 0.0, "absorption_of_a_small_sphere_in_water_um2_per_um3": {"400 to 700 nm": 10, "700 to 1350 nm": 7.5}, "mean_interband_ε2_from_800_to_2500_nm": 12}, "ground_state": {"method": "r²SCAN", "program": "dft", "energy_above_hull_meV_per_atom": 19, "magnetic_order": "none"}, "notes_on_the_results": {"notes": ["The free electrons' plasma energy is 4.26 eV (4.6 across c and 3.4 along c). The plasmon is given for light polarised across c, where the crystal conducts best. That polarisation's ε₁ first rises through zero at 1.06 eV, but with an ε₂ of 15 that is too damped to count as a plasmon. The lowest zero that is sharp, or has little loss, is the plasmon at 17.12 eV.", "Up to 8 eV, the mean ε₂ of the transitions between bands has local peaks of 13 at 1.4 eV, 20 at 2.9 eV and 14 at 5.8 eV. For light polarised across c, the ε₂ of the transitions between bands is already over 1 at 0.3 eV, the lowest energy that is looked at, so no onset is given. A clear window, in which it stays under 1 just above the plasmon, is looked for only where the plasmon lies under 5 eV.", "At 633 nm, depending on the polarisation, it reflects 38% across c and 41% along c, a contrast of 3 points.", "Between 0.5 and 5 eV, a small sphere of it in water absorbs with its most prominent peak at 3.40 eV, where its cross-section for each volume is 26 μm² per μm³ and ε is 2.1 + 11i for the polarisation that absorbs most. The sphere's plasmon needs ε₁ near −3.5 and a small ε₂.", "From 5.87 eV to 6.74 eV, ε₁ is negative for one polarisation and positive for another, and that is the widest of several such stretches. But to count as hyperbolic it has to be larger in size than ε₂ in both, and no such range is 0.05 eV wide. Within that stretch it comes nearest at 6.24 eV, where ε is −1.4 + 9.3i across c and 0.72 + 11i along c.", "The remaining notes are on the crystal's structure and ground state.", "The crystal lies 19 meV per atom above another structure of this formula, one from our own calculations in space group R-3m."]}, "run_times": {"this_property": ["r²SCAN single point with independent-particle optics (8 atoms, 784 k-points, 84 bands, k·p interpolation between the k-points): 79 s on 4 vCPUs (Intel Xeon)."]}}